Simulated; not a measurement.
{"formula": "Y8ZnTe4S3", "space_group": "R-3m", "property": "relaxed structure and formation energy", "method": {"name": "r²SCAN+rVV10", "program": "dft"}, "notes": ["A learned potential took the relaxation's first steps, and DFT finished it. No distortion of lower symmetry was looked for, except any that an order of spins or orbitals brings, so the crystal may be unstable against one.", "The values with spin–orbit coupling rest on a further run, with no atom moved. All the others leave it out.", "The hull is built from a list of measured and predicted phases of these elements, in the same method. Most of those were relaxed by a learned potential and then loosely by DFT, which in a few left the potential's cell as it was.", "In our tests the cohesive energies of 22 transition metals missed by 0.4 eV per atom on average, and a compound carries its elements' errors in proportion.", "The states at the Fermi level are averaged over about 0.1 eV.", "A label such as Y1 counts that element's sites, in the structure's order.", "Our list of phases has no other structure of this formula, so none was compared."], "values": {"formation_energy_eV_per_atom": -1.703, "energy_above_hull_meV_per_atom": 34, "cohesive_energy_eV_per_atom": 5.18, "band_gap_eV": 0.0, "states_at_fermi_level_per_eV_per_atom": 0.55, "unenhanced_sommerfeld_coefficient_mJ_per_K2_per_mol_of_atoms": 1.3, "density_g_per_cm3": 5.66, "volume_Å3_per_atom": 25.35, "magnetic_order": "none", "formation_energy_with_spin_orbit_eV_per_atom": -1.698, "band_gap_with_spin_orbit_eV": 0.0, "states_at_fermi_level_with_spin_orbit_per_eV_per_atom": 0.55, "dimensions_of_bonding": 3, "is_polar": false, "nearest_neighbours_Å": {"Y–S": 2.77, "Y–Zn": 2.79, "Y–Te": 3.09}, "neighbours": {"Y1": "3 S at 2.77 Å and 3 Te at 3.12 Å [YS₃Te₃ octahedron, angles 82 to 95°]", "Y2": "1 Zn at 2.79 Å, 2 S at 2.80 Å and 3 Te (2 at 3.09 and 1 at 3.10 Å)", "Zn": "6 Y at 2.79 Å [octahedron, angles 86 to 94°]", "Te1": "6 Y at 3.10 Å", "Te2": "6 Y (4 at 3.09 and 2 at 3.12 Å)", "S": "6 Y (2 at 2.77 and 4 at 2.80 Å)"}, "shortest_distances_of_other_pairs_Å": {"Y–Y": 3.78}, "lowest_mixture_of_other_formulas": [{"formula": "Y2TeS", "space_group": "P6_3/mmc", "share_of_atoms": 0.75, "formation_energy_eV_per_atom": -1.982, "structure_is_by_analogy": true}, {"formula": "Y6ZnTe5", "space_group": "C2/m", "share_of_atoms": 0.15, "formation_energy_eV_per_atom": -1.411, "structure_is_from": "Alexandria"}, {"formula": "YZn", "space_group": "Pm-3m", "share_of_atoms": 0.1, "formation_energy_eV_per_atom": -0.383, "structure_is_from": "the Materials Project"}], "energy_above_that_mixture_meV_per_atom": 34}, "structure": {"cell": {"a": 8.197, "c": 20.909}, "sites": [["Y", "6c", 0, 0, 0.2643], ["Y", "18h", 0.1671, 0.8329, 0.5952], ["Zn", "3a", 0, 0, 0], ["Te", "3b", 0, 0, 0.5], ["Te", "9d", 0.5, 0, 0.5], ["S", "9e", 0.5, 0, 0]], "relaxed_in": "r²SCAN+rVV10", "before_relaxation": {"source": "a calculated one from the Alexandria database", "space_group": "R-3m", "cell": {"a": 8.239, "c": 21.063}, "sites": [["Y", "6c", 0, 0, 0.2651], ["Y", "18h", 0.1659, 0.8341, 0.5953], ["Zn", "3a", 0, 0, 0], ["Te", "3b", 0, 0, 0.5], ["Te", "9d", 0.5, 0, 0.5], ["S", "9e", 0.5, 0, 0]]}}, "notes_on_the_results": {"notes": ["Through its 3 Te and 3 S, Y1 shares edges with 12 Y, and corners with 6 Y (Y–S/Te–Y 180°). Through its 3 Te and 2 S, Y2 shares edges with 8 Y, and corners with 9 Y (Y–S/Te–Y 83 to 180°). That count leaves out Zn.", "The formation energy is relative to hcp Y (ferromagnetic in r²SCAN+rVV10, unlike the real metal; the moments lower that metal by about 40 meV per Y atom), hcp Zn, trigonal Te and orthorhombic S₈.", "No lower state came from starting with parallel spins."], "on_the_method": {"known_error": "On compounds with a large volume per atom in our tests, it missed measured formation enthalpies by 0.06 eV per atom and volumes by 1.7% on average. Its competing phases and elements may have used any of our builds. Put on one zero, their energies agreed within 0.13 meV per atom in nine of ten, but about one magnetic run in fifty ended in another state."}}, "run_times": {"relaxation_and_ground_state": ["The learned potential PET-MAD, first guess at the structure, which DFT may not use (16 atoms): 14 s on 4 vCPUs (AMD EPYC).", "r²SCAN+rVV10 single point, 2 runs (16 atoms): 18 s (108 k-points, light settings) and 24 s (3×3×3 k-mesh, spin-polarised) on 4 vCPUs (AMD EPYC).", "r²SCAN+rVV10 single point, 3 runs (16 atoms): from 9 s (108 k-points, spin-polarised, light settings) to 19 s (8×8×8 k-mesh) on 16 vCPUs (AMD EPYC), summing to 40 s.", "r²SCAN+rVV10 relaxation (16 atoms, 98 k-points, 6 steps): 18 s on 16 vCPUs (AMD EPYC).", "r²SCAN+rVV10 single point with band energies (16 atoms, 5×5×5 k-mesh, bands at 65 k-points): 15 s on 16 vCPUs (AMD EPYC).", "r²SCAN+rVV10 single point with density of states (16 atoms, 4×4×4 k-mesh, 8×8×8 k-mesh for the density of states): 10 s on 16 vCPUs (AMD EPYC).", "r²SCAN+rVV10+SOC single point with density of states (16 atoms, 4×4×4 k-mesh, 8×8×8 k-mesh for the density of states): 46 s on 16 vCPUs (AMD EPYC).", "Together these used 38 vCPU-minutes."]}}